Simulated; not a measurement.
{"formula": "Ba5In2As6", "space_group": "Pbam", "property": "band gap", "method": {"name": "HSE06, without phonons or spin–orbit coupling, but for the values that name the coupling", "program": "dft"}, "notes": ["HSE06's band edges were sought on its k-mesh, at points where the ground state's bands lie at or near their edges, and where its own levels pointed to a narrower gap. So a place that symmetry doesn't fix is usually taken from those bands, and is only rough.", "The change that spin–orbit coupling makes to the gap is from HSE06 made self-consistent with it.", "Coordinates of k are in the reciprocal axes of the conventional cell."], "structure": {"cell": {"a": 12.726, "b": 14.512, "c": 4.514}, "sites": [["Ba", "2a", 0, 0, 0], ["Ba", "4g", 0.084, 0.2558, 0], ["Ba", "4g", 0.1748, 0.5134, 0], ["In", "4h", 0.1755, 0.7123, 0.5], ["As", "4g", 0.1624, 0.8146, 0], ["As", "4h", 0.0107, 0.4143, 0.5], ["As", "4h", 0.1575, 0.1012, 0.5]], "relaxed_in": "r²SCAN+rVV10", "starting_structure": "a calculated one from the Alexandria database"}, "values": {"band_gap_eV": 0.58, "gap_type": "direct", "valence_top_at": "near k = (0, 0.39, 0)", "conduction_bottom_at": "near k = (0, 0.39, 0)", "least_direct_gap_eV": 0.58, "band_gap_with_spin_orbit_eV": 0.56, "least_direct_gap_with_spin_orbit_eV": 0.56}, "ground_state": {"method": "r²SCAN+rVV10", "program": "dft", "energy_above_hull_meV_per_atom": 4, "band_gap_eV": 0.25, "magnetic_order": "none"}, "notes_on_the_results": {"on_the_method": {"known_error": "In our tests on 27 semiconductors to which it gave under 1 eV, HSE06 missed the measured gap by 0.2 eV on average."}}, "run_times": {"this_property": ["HSE06 single point with band energies, 6 runs (26 atoms): from 2.0 min (6 k-points, bands at 3 k-points) to 7.1 min (10 k-points, bands at 9 k-points) on 32 vCPUs, summing to 28 min.", "r²SCAN+SOC single point with band energies (26 atoms, 20 k-points, with a search for the band edges): 49 min on 16 vCPUs (AMD EPYC).", "HSE06+SOC single point with band energies, 3 runs (26 atoms, 6 k-points): from 30 min (bands at 2 k-points) to 45 min (bands at 6 k-points) on 32 vCPUs (Intel Xeon), summing to 1.9 h.", "r²SCAN single point (26 atoms, 12 k-points): 43 s on 4 vCPUs (AMD EPYC).", "r²SCAN single point (26 atoms, 60 k-points): 31 s on 16 vCPUs (AMD EPYC).", "r²SCAN single point with band energies, 4 runs (26 atoms, 32 k-points): from 18 s (bands at 14 k-points) to 61 s (bands at 66 k-points) on 16 vCPUs, summing to 2.5 min.", "Together these used 91 vCPU-hours."]}}